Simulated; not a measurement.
{"formula": "BaPt6Sb4", "space_group": "I-42m", "property": "orbital make-up of the electronic states", "method": {"name": "r²SCAN, with Löwdin's projections of the states", "program": "our DFT code", "known_error": "In our tests on 61 crystals, our DFT code and VASP agreed within 0.05 eV on a centre and 1 point on a share nine times in ten, but another choice of orbitals often changes a share by 10 to 60% of itself, and typically moves a centre by 0.1 eV, or by 0.3 for an early metal's d and 0.7 for a metal's p."}, "notes": ["Our DFT code projects the states on free atoms' orbitals, made orthogonal by Löwdin's method, and our own script averages over energy, so counts and shares are approximate.", "A shell's centre is the mean energy of the middle 80% of its filled states, over all its element's atoms, and its marks are the means around their 10% and 90% points. Its count includes its share of the bonds, so a formally empty shell has one too.", "Energies are from the Fermi level, and states are counted down to −12 eV, or −17 for Ba 5p, Sb 5s and Sb 5p. A shell may have gaps between its marks, so its centre is a mean and needn't be a level. Weight in a distant band can pull a mark far out, and the centre too.", "Densities of states are of both spins, and are converged to about 5%, except beside narrow peaks and in dips. Those at the Fermi level are averaged over about 0.1 eV, so beside a steep edge they take in its tail.", "The rest of the states lies in shells that aren't named, such as most elements' outer s, or in no orbital, as between the atoms. Most metals' empty p shells aren't projected on, so their neighbours' counts and shares take in part of that weight.", "The empty d shell of Ba is projected on for the shares, and not for the counts.", "The d shell of Ba is wide enough to take in part of the neighbours' states, so its weight at the Fermi level can be too high.", "These states are calculated without spin–orbit coupling, which would split Ba 5p, Pt 5d and Sb 5p."], "structure": {"cell": {"a": 7.017, "c": 9.811}, "sites": [["Ba", "2a", 0, 0, 0], ["Pt", "4c", 0, 0.5, 0], ["Pt", "8i", 0.1627, 0.1627, 0.3849], ["Sb", "8i", 0.2059, 0.2059, 0.6583]], "relaxed_in": "r²SCAN", "starting_structure": "a calculated one from the Alexandria database"}, "values": {"filled_shells": {"Ba 5p": {"electrons_per_atom": 6.0, "centre_eV": -13.57, "lower_mark_eV": -13.7, "upper_mark_eV": -11.9}, "Pt 5d": {"electrons_per_atom": 9.1, "centre_eV": -3.41, "lower_mark_eV": -5.6, "upper_mark_eV": -1.6}, "Sb 5s": {"electrons_per_atom": 1.7, "centre_eV": -10.04, "lower_mark_eV": -11.8, "upper_mark_eV": -3.3}, "Sb 5p": {"electrons_per_atom": 3.4, "centre_eV": -4.13, "lower_mark_eV": -6.7, "upper_mark_eV": -0.9}}, "states_at_the_fermi_level_per_eV_per_atom": 0.41, "mean_states_per_eV_per_atom_in_ranges_from_the_fermi_level": {"−1.5 to 0 eV": 0.49, "−0.3 to 0 eV": 0.46, "0 to 0.3 eV": 0.4, "0 to 1.5 eV": 0.42}, "shares_at_the_fermi_level_percent": {"Pt 5d": 38, "Sb 5p": 34, "Ba 5d": 8, "Sb 5s": 6, "the rest": 13}, "states_at_the_fermi_level_per_eV_per_atom_of_its_element": {"Ba 5d": 0.36, "Pt 5d": 0.29, "Sb 5s": 0.069, "Sb 5p": 0.38}}, "ground_state": {"method": "r²SCAN", "program": "our DFT code", "energy_above_hull_meV_per_atom": 106, "magnetic_order": "none"}, "notes_on_the_results": {"notes": ["Within 1.5 eV of the Fermi level the density of states, per eV and atom and averaged over about 0.1 eV, is highest (0.96) at the lower end of that range. Within 1.5 eV of the Fermi level it is lowest (0.23) at −0.50 eV."]}, "run_times": {"this_property": ["Our DFT code, r²SCAN single point with density of states, 2 runs (11 atoms, 7×7×7 k-mesh, 13×13×13 k-mesh for the density of states): 75 to 90 s each on 16 vCPUs (Intel Xeon).", "Of these, the runs added for the analysis of the shells (methods run: r²SCAN) used 24 vCPU-minutes.", "Of these, the runs added for the analysis of the Fermi level (methods run: r²SCAN) used 20 vCPU-minutes.", "A calculation may also rest on runs that weren't added for it."]}}